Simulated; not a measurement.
{"material": "Hf0.5Zr0.5O2 with Dy on 6.25% of the cation sites and compensating vacancies on 1.56% of the O sites, stress-free", "series": ["Hf0.5Zr0.5O2 with 2 X on cation sites and 1 anion vacancy, in a cell of 32 formula units, stress-free: the element X changes", "Fluorite oxides with 2 Dy on cation sites and 1 anion vacancy, in a cell of 32 formula units, stress-free: the host changes", "Hf0.5Zr0.5O2 with 2n Dy on cation sites and n anion vacancies, in a cell of 32 formula units, stress-free: the number n changes"], "method": "Plane-wave PAW DFT in our DFT code, with static nuclei, in a neutral periodic cell of 32 formula units, Hf15Zr15Dy2O63. Structures were searched with the learned potential PET-MAD, which also proposed the steps, and relaxed on r²SCAN+rVV10's forces at the k-point (¼, ¼, ¼). Values in r²SCAN, PBEsol and LDA are each relaxed again in that functional, on its own lattice, and HSE06's are single points on the r²SCAN+rVV10 structures. Energies, gaps and charges are taken on four k-points that include Γ, after a search for lower electronic states, which also tries spin in the main method, and in the others if the gap is narrow. A gap is between the last filled and the first empty level there, a defect's included. The smooth cutoff is centred at 570 eV, or 510 eV in HSE06. The cell's edges are free and its angles held. The polar phase's long axis is a, its polar and spacer layers alternate along b, and its polar axis is c. Space groups are those of the pure oxides. The starting state was tested for a plateau by relaxing its atoms further, towards 0.001 eV/Å, and then its cell if they moved, and any fall of over 0.5 meV per formula unit was kept. The reversed states and any minimum on a route weren't tested so. The cations are in one fixed quasi-random arrangement. The 4f shell of Dy is held in the core. Coordinations are Hoppe's effective ones, with their weighted bond lengths. The dopants' and vacancies' sites aren't searched again in the reversed state, so it can differ in energy. Uniform reversal is a climbing elastic band on which the rows of anions along c are held in step, as is the ions' net shift along a and b. The atoms are otherwise free. A barrier is its top over the starting state. That top wasn't tested for a second unstable direction, so a lower way may lie beside it. The polarisation is half the charge that a reversal moves along c, by Berry phases. Those phases, and the images' and the reversed state's energies, are at (¼, ¼, ¼). The steepest slope is the field along c at which the band's own path would run downhill throughout. Nothing is relaxed in a field, so it only estimates the intrinsic coercive field. Real films switch by nuclei and moving walls, at lower fields. The free path holds no atoms, and its barrier depends on the cell's size. It was searched with PET-MAD, on which its way between the saddles rests. The other methods have only the saddle that is highest in the main one.", "known_errors": ["The checks against measurements give mean differences, for r²SCAN+rVV10 unless another method is named. Our marks were set beforehand. A value's is in brackets, and changes between compositions or stresses have to be within 50% of their size, with 80% going the right way.", "The polarisation by the tetragonal route, against spontaneous ones inferred from Y-doped HfO2 films: 12% off on 3 values (mark 20%). This met our marks.", "That polarisation, against √3 times the remanent one of (111) HfO2 films with Ce, Y or Zr: 2.1 times as large on 5 values (mark 20%); the changes are 46% off; 2 of 2 go the right way. This missed our marks. A remanent value counts only the part of a film that is polar and switches.", "The steepest slope of a uniform reversal's energy against its polarisation, on the route where it's least, against the coercive fields along c of (111) HfO2 films with Ce, Y or Zr: 7.7 times as large on 5 values (mark 50%). This missed our marks. Films switch by nuclei and moving walls.", "Barriers have no measured values. Other dopants weren't checked, nor the effects of vacancies or strain.", "VASP's r²SCAN+rVV10 differs by 4% on 22 barriers (of 74 meV per formula unit on average).", "In undoped crystals, on 24 barriers (of 106 meV per formula unit on average), the differences from the RPA are 5% for r²SCAN+rVV10, 7% for r²SCAN, 5% for PBEsol, 9% for LDA and 12% for HSE06.", "The free path is searched twice, the second time harder, and the lower sound one is kept. ", "Our DFT code warns that the Berry phases' mesh is coarse, but 2×2×4 k-points changed 15 polarisations by 0.3% at most.", "Another quasi-random arrangement of the dopants changed 48 uniform barriers by 11% on average, and 37 meV per formula unit at most."], "starting_state": {"r²SCAN+rVV10": {"a_b_c_A": [5.265, 5.056, 5.092], "volume_per_cation_site_A3": 33.88, "by_element": {"Dy": {"coordination": 6.4, "bond_A": 2.27, "bader_charge_e": 2.19}, "Hf": {"coordination": 6.7, "bond_A": 2.131, "bader_charge_e": 2.73}, "Zr": {"coordination": 6.6, "bond_A": 2.142, "bader_charge_e": 2.69}, "O": {"coordination": 3.4, "bond_A": 2.14, "bader_charge_e": -1.36}}, "mean_anion_shifts_from_fluorite_A": {"tetragonal_along_a": 0.345, "polar_along_c": 0.273, "antipolar_along_c": 0.27}}, "gap_eV": {"r²SCAN+rVV10": 3.77, "HSE06": 4.88}}, "uniform_reversal": {"by the tetragonal structure": {"motion": "The threefold oxygens go back through their fluorite sites, and the same layers end polar.", "barrier_meV_per_formula_unit": {"r²SCAN+rVV10": 47.2, "r²SCAN": 48.3, "PBEsol": 44.6, "LDA": 40.0, "HSE06": 45.7}, "polarisation_uC_per_cm2": {"r²SCAN+rVV10": 48.8, "r²SCAN": 47.2, "PBEsol": 49.4, "LDA": 51.3}, "steepest_slope_as_a_field_there_and_back_MV_per_cm": {"r²SCAN+rVV10": [10.7, 8.3], "r²SCAN": [11.4, 8.3], "PBEsol": [10.2, 8.1], "LDA": [9.6, 7.8]}, "reversed_state's_energy_meV_per_formula_unit": {"r²SCAN+rVV10": 17.9, "PBEsol": 16.2, "LDA": 15.8}, "r²SCAN+rVV10": {"tetragonal_minimum": "yes", "anions'_mean_travel_against_the_cations_A": 0.535, "effective_charge_of_an_anion_over_that_travel_e": -1.96, "images": {"charge_switched_uC_per_cm2": [0.0, 6.1, 12.3, 19.2, 27.3, 35.2, 44.4, 58.3, 71.3, 77.9, 84.6, 91.2, 97.7], "energy_meV_per_formula_unit": [0.0, 5.9, 19.2, 32.5, 38.1, 34.6, 29.9, 38.4, 47.1, 44.1, 35.1, 23.7, 17.9], "largest_force_left_eV_per_A": 0.05}}, "top": {"r²SCAN+rVV10": {"a_b_c_A": [5.221, 5.09, 5.096], "volume_per_cation_site_A3": 33.86, "by_element": {"Dy": {"coordination": 6.9, "bond_A": 2.282, "bader_charge_e": 2.2}, "Hf": {"coordination": 6.3, "bond_A": 2.124, "bader_charge_e": 2.73}, "Zr": {"coordination": 6.5, "bond_A": 2.143, "bader_charge_e": 2.69}, "O": {"coordination": 3.3, "bond_A": 2.141, "bader_charge_e": -1.36}}, "mean_anion_shifts_from_fluorite_A": {"tetragonal_along_a": 0.281, "polar_along_c": -0.111, "antipolar_along_c": -0.088}}, "gap_eV": {"r²SCAN+rVV10": 4.16, "HSE06": 5.28}}}, "with the layers changing roles": {"motion": "The spacer layers turn polar as the polar ones turn into spacers. Halfway is the Pbcn structure, or the tetragonal one where the antipolar shift vanishes.", "barrier_meV_per_formula_unit": {"r²SCAN+rVV10": 48.5, "r²SCAN": 48.0, "PBEsol": 46.1, "LDA": 42.5, "HSE06": 46.3}, "polarisation_uC_per_cm2": {"r²SCAN+rVV10": 48.7, "r²SCAN": 46.6, "PBEsol": 49.0, "LDA": 51.1}, "steepest_slope_as_a_field_there_and_back_MV_per_cm": {"r²SCAN+rVV10": [10.5, 8.6], "r²SCAN": [10.7, 8.5], "PBEsol": [10.1, 8.2], "LDA": [9.5, 7.8]}, "reversed_state's_energy_meV_per_formula_unit": {"r²SCAN+rVV10": 17.1, "r²SCAN": 16.2, "PBEsol": 17.0, "LDA": 18.3}, "antipolar_shift_near_halfway_A": {"r²SCAN+rVV10": 0.03, "r²SCAN": 0.03, "PBEsol": 0.03, "LDA": 0.03}, "r²SCAN+rVV10": {"anions'_mean_travel_against_the_cations_A": 0.535, "effective_charge_of_an_anion_over_that_travel_e": -1.96, "images": {"charge_switched_uC_per_cm2": [0.0, 3.6, 8.1, 12.0, 16.7, 23.7, 30.3, 39.9, 54.4, 63.8, 69.3, 78.9, 85.5, 91.6, 97.4], "energy_meV_per_formula_unit": [0.0, 2.1, 9.2, 17.5, 27.7, 38.5, 41.9, 38.5, 39.0, 46.7, 48.5, 42.8, 32.2, 21.7, 17.1], "largest_force_left_eV_per_A": 0.08}}, "top": {"r²SCAN+rVV10": {"a_b_c_A": [5.225, 5.092, 5.093], "volume_per_cation_site_A3": 33.87, "by_element": {"Dy": {"coordination": 6.9, "bond_A": 2.284, "bader_charge_e": 2.2}, "Hf": {"coordination": 6.3, "bond_A": 2.125, "bader_charge_e": 2.73}, "Zr": {"coordination": 6.4, "bond_A": 2.142, "bader_charge_e": 2.69}, "O": {"coordination": 3.3, "bond_A": 2.14, "bader_charge_e": -1.36}}, "mean_anion_shifts_from_fluorite_A": {"tetragonal_along_a": 0.282, "polar_along_c": -0.099, "antipolar_along_c": 0.097}}, "gap_eV": {"r²SCAN+rVV10": 4.08, "HSE06": 5.19}}}, "across the cation planes": {"motion": "The threefold oxygens go on through a plane of cations, by the Pbcm structure. That moves charge the opposite way to the other two routes.", "barrier_meV_per_formula_unit": {"r²SCAN+rVV10": 145.0, "r²SCAN": 156.5, "PBEsol": 147.2, "LDA": 144.7, "HSE06": 174.6}, "polarisation_uC_per_cm2": {"r²SCAN+rVV10": 66.2, "r²SCAN": 67.5, "PBEsol": 66.2, "LDA": 66.2}, "steepest_slope_as_a_field_there_and_back_MV_per_cm": {"r²SCAN+rVV10": [17.2, 16.0], "r²SCAN": [17.8, 16.9], "PBEsol": [17.5, 16.5], "LDA": [18.0, 16.7]}, "reversed_state's_energy_meV_per_formula_unit": {"r²SCAN+rVV10": 3.7, "r²SCAN": 3.8, "PBEsol": 3.4, "LDA": 3.2}, "r²SCAN+rVV10": {"anions'_mean_travel_against_the_cations_A": 0.703, "effective_charge_of_an_anion_over_that_travel_e": -2.02, "images": {"charge_switched_uC_per_cm2": [0.0, 7.7, 17.7, 30.8, 47.4, 66.3, 84.5, 100.7, 114.3, 124.7, 132.5], "energy_meV_per_formula_unit": [0.0, 8.6, 41.0, 85.2, 126.7, 144.9, 128.2, 85.7, 40.1, 12.0, 3.7], "largest_force_left_eV_per_A": 0.07}}, "top": {"r²SCAN+rVV10": {"a_b_c_A": [5.297, 5.002, 5.005], "volume_per_cation_site_A3": 33.15, "by_element": {"Dy": {"coordination": 6.4, "bond_A": 2.29, "bader_charge_e": 2.19}, "Hf": {"coordination": 6.2, "bond_A": 2.112, "bader_charge_e": 2.71}, "Zr": {"coordination": 6.1, "bond_A": 2.126, "bader_charge_e": 2.67}, "O": {"coordination": 3.1, "bond_A": 2.113, "bader_charge_e": -1.35}}, "mean_anion_shifts_from_fluorite_A": {"tetragonal_along_a": 0.356, "polar_along_c": 0.616, "antipolar_along_c": 0.616}}, "gap_eV": {"r²SCAN+rVV10": 3.83, "HSE06": 4.86}}}}, "easiest_uniform_route": {"r²SCAN+rVV10": "by the tetragonal structure or with the layers changing roles (within 2 meV)", "r²SCAN": "with the layers changing roles or by the tetragonal structure (within 2 meV)", "PBEsol": "by the tetragonal structure or with the layers changing roles (within 2 meV)", "LDA": "by the tetragonal structure", "HSE06": "by the tetragonal structure or with the layers changing roles (within 2 meV)"}, "lowest_free_path_found": {"search": "PET-MAD relaxed 14 paths, towards 3 reversed states. The one that was kept, by its r²SCAN+rVV10 top, began as the route by the tetragonal structure, taken as a moving front. It has 2 high summits in PET-MAD, of which r²SCAN+rVV10 refined 1.", "barrier_meV_per_formula_unit": {"r²SCAN+rVV10": 41.4, "r²SCAN": 41.7, "PBEsol": 38.7, "LDA": 34.4, "HSE06": 39.7}, "r²SCAN+rVV10": {"barrier_eV_per_cell": 1.32, "barrier_over_the_lowest_uniform_one": 0.88, "rows_of_oxygen_at_the_top": {"under a fifth of the way": 0, "on their way": 7, "over four fifths of the way": 1}}, "top": {"r²SCAN+rVV10": {"a_b_c_A": [5.22, 5.088, 5.098], "volume_per_cation_site_A3": 33.85, "by_element": {"Dy": {"coordination": 7.0, "bond_A": 2.287, "bader_charge_e": 2.2}, "Hf": {"coordination": 6.4, "bond_A": 2.127, "bader_charge_e": 2.73}, "Zr": {"coordination": 6.5, "bond_A": 2.142, "bader_charge_e": 2.69}, "O": {"coordination": 3.3, "bond_A": 2.142, "bader_charge_e": -1.36}}, "mean_anion_shifts_from_fluorite_A": {"tetragonal_along_a": 0.283, "polar_along_c": -0.121, "antipolar_along_c": -0.097}}, "gap_eV": {"r²SCAN+rVV10": 4.19, "HSE06": 5.31}}}, "changes": {"from": "Hf0.5Zr0.5O2, stress-free", "the barrier to uniform reversal by the tetragonal structure, in meV per formula unit": {"r²SCAN+rVV10": -15.0, "r²SCAN": -12.8, "PBEsol": -14.6, "LDA": -16.9, "HSE06": -13.7, "methods_agree_on_the_sign": "yes"}, "the barrier to uniform reversal with the layers changing roles, in meV per formula unit": "Not compared, as the two cases' bands pass by different structures halfway.", "the barrier to uniform reversal across the cation planes, in meV per formula unit": {"r²SCAN+rVV10": -3.2, "r²SCAN": -5.3, "PBEsol": -5.2, "LDA": -3.6, "HSE06": -6.9, "methods_agree_on_the_sign": "yes"}, "the barrier on the lowest free path found, in meV per formula unit": {"methods_agree_on_the_sign": "yes", "note": "The two paths lead to different reversed states, by different routes, which the methods can rank differently."}, "the polarisation that reverses by the tetragonal structure, in μC/cm²": {"r²SCAN+rVV10": -5.0, "r²SCAN": -4.8, "PBEsol": -5.1, "LDA": -5.4, "methods_agree_on_the_sign": "yes"}, "the polarisation that reverses across the cation planes, in μC/cm²": {"r²SCAN+rVV10": -1.1, "r²SCAN": -1.0, "PBEsol": -0.8, "LDA": -0.5, "methods_agree_on_the_sign": "yes"}}, "r²SCAN+rVV10_structure_at_the_top_by_the_tetragonal_structure": {"cell_A": [[10.442, 0.0, 0.0], [0.0, 10.179, 0.0], [0.0, 0.0, 10.192]], "fractional_positions": {"Dy": "0.9915 0.0043 0.0232; 0.2514 0.5066 0.2785", "Hf": "0.9919 0.0059 0.5270; 0.0015 0.2555 0.7750; 0.9919 0.5022 0.5254; 0.0124 0.7497 0.2746; 0.2421 0.2445 0.5284; 0.2399 0.7404 0.5268; 0.5121 0.2406 0.2841; 0.4984 0.2510 0.7774; 0.5135 0.5115 0.0146; 0.4961 0.5026 0.5242; 0.5102 0.7407 0.2762; 0.7562 0.0083 0.7746; 0.7367 0.2467 0.0322; 0.7429 0.2441 0.5325; 0.7399 0.7576 0.0225", "Zr": "0.0135 0.2468 0.2757; 0.9937 0.5095 0.0289; 0.0037 0.7472 0.7764; 0.2535 0.0011 0.2733; 0.2530 0.9992 0.7695; 0.2368 0.2370 0.0096; 0.2550 0.5048 0.7777; 0.2437 0.7526 0.0223; 0.4945 0.0029 0.0216; 0.4897 0.0024 0.5230; 0.5010 0.7522 0.7678; 0.7625 0.0063 0.2803; 0.7600 0.5034 0.2771; 0.7578 0.5071 0.7762; 0.7449 0.7474 0.5236", "O": "0.1445 0.1247 0.1475; 0.1048 0.1085 0.3931; 0.1432 0.1114 0.6403; 0.1100 0.1286 0.8884; 0.1111 0.3715 0.1322; 0.1577 0.3516 0.3895; 0.0875 0.3593 0.6292; 0.1551 0.3666 0.8778; 0.1416 0.6272 0.1380; 0.1044 0.6186 0.4002; 0.1441 0.6104 0.6454; 0.1059 0.6195 0.8931; 0.1004 0.8666 0.1433; 0.1710 0.8566 0.3817; 0.0863 0.8589 0.6282; 0.1521 0.8665 0.8819; 0.3910 0.1601 0.1440; 0.3564 0.1336 0.4016; 0.3942 0.1290 0.6525; 0.3533 0.1225 0.8948; 0.4159 0.3873 0.3763; 0.3430 0.3798 0.6386; 0.3995 0.3755 0.9111; 0.4018 0.6178 0.1460; 0.3661 0.6451 0.4057; 0.3943 0.6255 0.6507; 0.3585 0.6281 0.8990; 0.3375 0.9019 0.1167; 0.4213 0.8991 0.3617; 0.3396 0.8823 0.6240; 0.4029 0.8840 0.8749; 0.6393 0.1139 0.1523; 0.6117 0.1126 0.4046; 0.6403 0.1224 0.6546; 0.5991 0.1366 0.9045; 0.5773 0.3659 0.1401; 0.6664 0.3570 0.3864; 0.5900 0.3666 0.6413; 0.6538 0.3837 0.8974; 0.6523 0.6176 0.1410; 0.6080 0.6086 0.3929; 0.6444 0.6175 0.6421; 0.6085 0.6336 0.8910; 0.5795 0.8537 0.1242; 0.6653 0.8532 0.3726; 0.5889 0.8640 0.6287; 0.6491 0.8847 0.8888; 0.8838 0.1462 0.1528; 0.8587 0.1365 0.4040; 0.8947 0.1361 0.6488; 0.8460 0.1453 0.8929; 0.8386 0.3948 0.1228; 0.9165 0.3944 0.3728; 0.8396 0.3897 0.6286; 0.9114 0.3976 0.8751; 0.8982 0.6362 0.1539; 0.8567 0.6325 0.4024; 0.8946 0.6339 0.6499; 0.8540 0.6358 0.9037; 0.8329 0.8894 0.1309; 0.9181 0.8930 0.3745; 0.8324 0.8996 0.6177; 0.8957 0.8854 0.8657"}}, "run_times": ["tighter r²SCAN+rVV10 relaxations of the phases in our DFT code, 12 runs (95 atoms): 57 to 255 s each on 8 vCPUs (AMD EPYC, Intel Xeon).", "one route's r²SCAN+rVV10 relaxations and elastic bands in our DFT code, with starts and steps from PET-MAD, 3 runs (95 atoms): 1,292 to 2,051 s each on 8 vCPUs (AMD EPYC).", "a search for paths with PET-MAD, and its r²SCAN+rVV10 saddles in our DFT code, 2 runs (95 atoms): 1,891 s each on 16 vCPUs (AMD EPYC).", "r²SCAN+rVV10 single points in our DFT code, with a search for lower electronic states and Bader charges (95 atoms): 1,478 s on 16 vCPUs (AMD EPYC).", "the phases, bands and saddle relaxed again in r²SCAN, in our DFT code, with steps from PET-MAD (95 atoms): 2,335 s on 8 vCPUs (AMD EPYC).", "tighter r²SCAN relaxations of the phases in our DFT code (95 atoms): 249 s on 8 vCPUs (AMD EPYC).", "r²SCAN single points in our DFT code, with a search for lower electronic states (95 atoms): 328 s on 16 vCPUs (AMD EPYC).", "the phases, bands and saddle relaxed again in PBEsol, in our DFT code, with steps from PET-MAD (95 atoms): 1,458 s on 8 vCPUs (AMD EPYC).", "tighter PBEsol relaxations of the phases in our DFT code (95 atoms): 166 s on 8 vCPUs (AMD EPYC).", "PBEsol single points in our DFT code, with a search for lower electronic states (95 atoms): 594 s on 16 vCPUs (Intel Xeon).", "the phases, bands and saddle relaxed again in LDA, in our DFT code, with steps from PET-MAD (95 atoms): 2,527 s on 8 vCPUs (AMD EPYC).", "tighter LDA relaxations of the phases in our DFT code (95 atoms): 133 s on 8 vCPUs (AMD EPYC).", "LDA single points in our DFT code, with a search for lower electronic states (95 atoms): 326 s on 16 vCPUs (AMD EPYC).", "HSE06 single points in our DFT code, with a search for lower electronic states (95 atoms): 72 s on one H200.", "r²SCAN+rVV10 single points in our DFT code, with a search for lower electronic states and Berry phases (95 atoms): 958 s on 16 vCPUs (AMD EPYC).", "r²SCAN single points in our DFT code, with a search for lower electronic states and Berry phases (95 atoms): 1,795 s on 16 vCPUs (AMD EPYC).", "PBEsol single points in our DFT code, with a search for lower electronic states and Berry phases (95 atoms): 1,039 s on 16 vCPUs (AMD EPYC).", "LDA single points in our DFT code, with a search for lower electronic states and Berry phases (95 atoms): 791 s on 16 vCPUs (AMD EPYC).", "r²SCAN+rVV10 single points in our DFT code, with a search for lower electronic states, 2 runs (95 atoms): 173 to 410 s each on 16 vCPUs (AMD EPYC, Intel Xeon)."]}